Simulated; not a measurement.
{"material": "amorphous Si₂Ta₂O₉ on monolayer MoS₂", "family": "amorphous insulators on monolayer channels", "design": {"channel": "MoS2", "host": "Si", "guest": "Ta", "share": 0.5, "nitrogen": 0}, "what": "one periodic stack of amorphous Si₂Ta₂O₉ and monolayer MoS₂, with two interfaces", "formula": "Mo12Ta18H8O85S24Si18", "method": "A stack is periodic, with one perfect trigonal prismatic sheet of 12 formula units between the two faces of a film of the insulator. The film was melted and quenched alone by the learned potential PET-MAD, with every mass set to 25 u, and four hydrogens on each face, which extra anions balance (two H₂O in an oxide). Restraints kept it within 21 Å, the anions apart, and each hydrogen on an anion near its face. That potential, with D3's dispersion, laid the sheet on the film and set the stack's height. Then r²SCAN+rVV10 relaxed its atoms for up to about eight steps at Γ, and r²SCAN at one other k-point lined up the sheet and the film's middle by the potentials at their atoms. The insulator's edges are medians over 6 cells of the glass alone, which PET-MAD quenched and r²SCAN relaxed. They are from PBE0 with 1/ε∞ of exact exchange, in one snapshot of PET-MAD's zero-point and 300 K vibrations. The sheet is cut from the 2H crystal, as r²SCAN+rVV10 relaxes that. Its edges are the free sheet's in HSE06, each moved as spin–orbit coupling moves r²SCAN's. The code is our DFT code, but for the crystal, the spin–orbit shifts and the glass's ε∞, which are VASP's.", "check_against_measurements": {"summary": "This method failed its check, against 20 barriers for holes by photoemission on MoS₂ and WS₂ of one or more layers. A change of insulator was 1.31 eV off (root mean square), where 0.5 was allowed and predicting no change gives 1.28. The values were 1.0 eV off, and the worst, one each of TiO₂ and ZnO, 2.5 eV. Three changes of channel on silica were 0.95 eV off, against 0.57. Six conduction edges by internal photoemission were from 0.4 eV too low to 1.4 eV too high. These figures are from before hydrogen was tethered to the anions in the melt. The channel's gap, which the barrier for electrons subtracts, is unchecked, as are the density, the permittivity and the bonds.", "properties": {}}, "caveats": ["The barriers rest on the dipoles of the film's faces, which the potential and the assumed amount of hydrogen set, and the standard errors leave that out. The potential feels no long-range field, and nothing keeps a film unpolarised. So a stack's barriers are for the film's middle, between faces whose own can differ by 2 eV. An insulator that is grown on a sheet may meet it quite differently, and its screening of the sheet's gap isn't included.", "A stack has a gap if r²SCAN gives it over 0.3 eV at its one k-point. The others are averaged in, and the mean is unsound if they are the majority.", "By our own rule, a cell is partly crystallised if its cations' strongest Bragg peak is over half a perfect crystal's. Glassy ones have 0.15 to 0.4 of it, and some lie between.", "The hybrid's gaps of these glasses can miss those of real films by about 2 eV either way. Silica's is 9.9 eV against a measured 8.9 (Afanas'ev and Stesmans, 2000).", "The quick quench leaves defects in some films, such as molecules of water, or silicon with under four anions."], "against_photoemission": "This very pair wasn't compared. In the check's SiO₂ on monolayer MoS₂, the insulator's conduction edge over the channel's valence edge is 1.41 eV above one group's measured value. In the check's SiO₂ on multilayer MoS₂, the insulator's conduction edge over the channel's valence edge is 0.97 eV above one group's measured value. This design may miss by another amount.", "this_stack": {"electron_barrier_ev": 0.95, "hole_barrier_ev": 3.717, "r2scan_gap_at_one_k_point_ev": 2.049}, "mean_of_all_stacks": {"electron_barrier_ev": 1.245, "hole_barrier_ev": 3.424, "percent_with_a_gap": 100.0}, "partly_crystallised": false, "strongest_bragg_peak_of_the_cations": 0.21, "closest_pair_across_without_hydrogen": {"atoms": "S–O", "angstrom": 2.93}, "hydrogens_on_no_anion": 0, "oxygens_with_two_or_more_hydrogens": 0, "silicons_with_under_four_anions": 0, "quench_ps": 14.4, "structure_from_learned_potential": {"lattice_angstrom": [[11.0, 0.0, 0.0], [-5.5, 9.526, 0.0], [0.0, 0.0, 27.231]], "sites_fractional": [["Mo", 0.1757, 0.6603, 0.0564], ["S", 0.8433, 0.3286, 0.0002], ["S", 0.8425, 0.3284, 0.1143], ["Mo", 0.3432, 0.9951, 0.0559], ["S", 0.0093, 0.6609, 0.9997], ["S", 0.0105, 0.6616, 0.1138], ["Mo", 0.1781, 0.1613, 0.0566], ["S", 0.8431, 0.8286, 0.0002], ["S", 0.8434, 0.8272, 0.1144], ["Mo", 0.342, 0.4937, 0.0564], ["S", 0.0097, 0.1596, 0.0013], ["S", 0.0114, 0.1614, 0.1143], ["Mo", 0.5092, 0.8276, 0.0565], ["S", 0.175, 0.4933, 0.9995], ["S", 0.1765, 0.4953, 0.1138], ["Mo", 0.5097, 0.3282, 0.0559], ["S", 0.1761, 0.9944, 0.9991], ["S", 0.1785, 0.9961, 0.113], ["Mo", 0.6765, 0.6612, 0.0568], ["S", 0.343, 0.3281, 0.9991], ["S", 0.3444, 0.3278, 0.1129], ["Mo", 0.8429, 0.9937, 0.0577], ["S", 0.5096, 0.6612, 0.9995], ["S", 0.5091, 0.6606, 0.1135], ["Mo", 0.6764, 0.1618, 0.0568], ["S", 0.3427, 0.827, 0.9992], ["S", 0.342, 0.8281, 0.1132], ["Mo", 0.8429, 0.4949, 0.057], ["S", 0.5108, 0.162, 0.9991], ["S", 0.5089, 0.1623, 0.1133], ["Mo", 0.0103, 0.8281, 0.0569], ["S", 0.6771, 0.4956, 0.9995], ["S", 0.6751, 0.4941, 0.1137], ["Mo", 0.0097, 0.328, 0.0573], ["S", 0.6776, 0.9951, 0.0001], ["S", 0.6752, 0.9946, 0.114], ["O", 0.1716, 0.5421, 0.5656], ["O", 0.809, 0.9801, 0.311], ["O", 0.977, 0.7106, 0.6365], ["O", 0.7477, 0.7007, 0.5994], ["O", 0.3325, 0.2975, 0.4104], ["Si", 0.9797, 0.0693, 0.3114], ["Ta", 0.4564, 0.4752, 0.381], ["Si", 0.3774, 0.7931, 0.2672], ["O", 0.0627, 0.7292, 0.288], ["O", 0.7613, 0.657, 0.8116], ["O", 0.5254, 0.8764, 0.2982], ["Si", 0.7093, 0.5818, 0.7586], ["O", 0.0875, 0.1185, 0.4542], ["O", 0.3033, 0.7726, 0.4094], ["O", 0.8169, 0.1154, 0.8186], ["Si", 0.8022, 0.0124, 0.7746], ["O", 0.655, 0.3156, 0.6472], ["O", 0.1839, 0.7059, 0.7852], ["Si", 0.8829, 0.8142, 0.8267], ["O", 0.6466, 0.0485, 0.3828], ["O", 0.4472, 0.3107, 0.8472], ["O", 0.7336, 0.5545, 0.5137], ["O", 0.6126, 0.4553, 0.3636], ["Si", 0.6969, 0.8871, 0.4589], ["O", 0.574, 0.587, 0.7391], ["O", 0.8853, 0.0966, 0.7239], ["O", 0.6111, 0.1645, 0.7854], ["O", 0.8533, 0.8423, 0.8828], ["O", 0.694, 0.0159, 0.4844], ["O", 0.594, 0.6933, 0.3481], ["O", 0.8319, 0.4982, 0.3084], ["O", 0.0568, 0.2068, 0.2739], ["O", 0.6691, 0.421, 0.7665], ["O", 0.9636, 0.2603, 0.9068], ["Ta", 0.9739, 0.3022, 0.8396], ["Si", 0.6979, 0.6256, 0.4677], ["O", 0.2604, 0.3606, 0.4943], ["O", 0.3491, 0.411, 0.6871], ["O", 0.8528, 0.3743, 0.8187], ["Ta", 0.7127, 0.1637, 0.4361], ["Ta", 0.2537, 0.2949, 0.2642], ["Si", 0.254, 0.2329, 0.4623], ["O", 0.8662, 0.4681, 0.5927], ["Ta", 0.2029, 0.8945, 0.7826], ["O", 0.4814, 0.0562, 0.6258], ["O", 0.5194, 0.6783, 0.6603], ["O", 0.5669, 0.1704, 0.4718], ["O", 0.8708, 0.9169, 0.787], ["O", 0.8049, 0.6433, 0.4242], ["Ta", 0.2669, 0.2577, 0.8191], ["O", 0.3771, 0.2259, 0.6375], ["O", 0.0275, 0.7047, 0.548], ["O", 0.3443, 0.5615, 0.3959], ["O", 0.3427, 0.62, 0.7309], ["O", 0.1857, 0.1932, 0.8847], ["O", 0.7743, 0.3493, 0.409], ["O", 0.8215, 0.9515, 0.4159], ["O", 0.1063, 0.8476, 0.7191], ["O", 0.0788, 0.8835, 0.2073], ["Si", 0.5103, 0.2149, 0.6189], ["Si", 0.4512, 0.1398, 0.5142], ["O", 0.91, 0.2154, 0.4365], ["O", 0.2415, 0.1008, 0.7822], ["O", 0.0083, 0.629, 0.3819], ["O", 0.7222, 0.7771, 0.4896], ["Ta", 0.1017, 0.637, 0.6039], ["Ta", 0.6139, 0.7672, 0.6045], ["O", 0.5034, 0.6206, 0.5566], ["O", 0.291, 0.3866, 0.5927], ["O", 0.3561, 0.3951, 0.3174], ["Si", 0.4157, 0.9259, 0.5882], ["O", 0.0416, 0.9709, 0.2997], ["O", 0.8478, 0.6323, 0.2246], ["Ta", 0.6424, 0.8774, 0.3472], ["Ta", 0.1852, 0.751, 0.3542], ["O", 0.822, 0.3325, 0.7247], ["Ta", 0.3144, 0.5092, 0.5389], ["Si", 0.2846, 0.3025, 0.6419], ["O", 0.0267, 0.1466, 0.3642], ["O", 0.5411, 0.5389, 0.4468], ["O", 0.3932, 0.7017, 0.2226], ["O", 0.3301, 0.8994, 0.2468], ["Ta", 0.9241, 0.0679, 0.6608], ["Ta", 0.8486, 0.3596, 0.6574], ["O", 0.9354, 0.9066, 0.6746], ["O", 0.0383, 0.8352, 0.8216], ["O", 0.5132, 0.8572, 0.5811], ["O", 0.3804, 0.9345, 0.7389], ["Ta", 0.4982, 0.965, 0.789], ["O", 0.304, 0.4271, 0.2147], ["Ta", 0.2867, 0.6116, 0.7989], ["O", 0.3444, 0.6467, 0.4873], ["O", 0.3326, 0.4507, 0.8015], ["Si", 0.9315, 0.5882, 0.2624], ["O", 0.2406, 0.9304, 0.3404], ["Ta", 0.8054, 0.511, 0.377], ["O", 0.3882, 0.9815, 0.5361], ["Ta", 0.8439, 0.6179, 0.5708], ["O", 0.5534, 0.8058, 0.4243], ["O", 0.9889, 0.4962, 0.234], ["O", 0.1187, 0.1864, 0.6493], ["O", 0.4386, 0.7722, 0.823], ["O", 0.8328, 0.6541, 0.7175], ["O", 0.5269, 0.2486, 0.5597], ["O", 0.0811, 0.2395, 0.8062], ["O", 0.876, 0.2179, 0.6378], ["Si", 0.9667, 0.1121, 0.419], ["Ta", 0.1735, 0.9345, 0.2624], ["Si", 0.9649, 0.7799, 0.6885], ["O", 0.7699, 0.95, 0.6183], ["O", 0.2698, 0.8027, 0.6124], ["O", 0.1337, 0.4868, 0.8416], ["Si", 0.3787, 0.6913, 0.4315], ["O", 0.2709, 0.6839, 0.3083], ["Si", 0.736, 0.3218, 0.776], ["O", 0.3535, 0.9586, 0.8306], ["O", 0.6394, 0.9267, 0.7594], ["O", 0.0428, 0.5136, 0.6589], ["O", 0.3252, 0.1569, 0.4913], ["Si", 0.443, 0.5696, 0.7075], ["O", 0.2865, 0.1507, 0.2504], ["H", 0.9082, 0.7252, 0.2104], ["H", 0.0034, 0.4308, 0.2529], ["H", 0.3913, 0.7378, 0.1904], ["H", 0.3379, 0.5294, 0.2167], ["H", 0.2535, 0.1954, 0.9075], ["H", 0.0298, 0.2317, 0.9173], ["H", 0.5237, 0.4049, 0.851], ["H", 0.9305, 0.9241, 0.8974]]}, "structure_after_r2scan": {"lattice_angstrom": [[11.0, 0.0, 0.0], [-5.5, 9.526, 0.0], [0.0, 0.0, 27.231]], "sites_fractional": [["Mo", 0.203, 0.662, 0.0559], ["S", 0.8699, 0.33, 0.9997], ["S", 0.8699, 0.329, 0.1142], ["Mo", 0.371, 0.9961, 0.0558], ["S", 0.0362, 0.6625, 0.999], ["S", 0.0378, 0.6629, 0.1139], ["Mo", 0.2045, 0.162, 0.0564], ["S", 0.8707, 0.8294, 0.9997], ["S", 0.8701, 0.8278, 0.1141], ["Mo", 0.3698, 0.4956, 0.0559], ["S", 0.0369, 0.161, 0.0004], ["S", 0.038, 0.1625, 0.1143], ["Mo", 0.5374, 0.8287, 0.0561], ["S", 0.2021, 0.4945, 0.9986], ["S", 0.2034, 0.4965, 0.1133], ["Mo", 0.5376, 0.329, 0.0559], ["S", 0.2037, 0.9956, 0.9987], ["S", 0.2061, 0.9967, 0.1133], ["Mo", 0.7034, 0.6619, 0.0564], ["S", 0.3703, 0.3286, 0.9987], ["S", 0.3715, 0.3293, 0.1132], ["Mo", 0.87, 0.995, 0.0572], ["S", 0.5373, 0.6622, 0.9987], ["S", 0.5363, 0.6615, 0.1135], ["Mo", 0.7038, 0.1624, 0.0565], ["S", 0.3706, 0.8287, 0.9987], ["S", 0.3703, 0.8287, 0.1131], ["Mo", 0.8703, 0.4961, 0.0568], ["S", 0.538, 0.1624, 0.9986], ["S", 0.5368, 0.1626, 0.1135], ["Mo", 0.0377, 0.8295, 0.0567], ["S", 0.7046, 0.4962, 0.9989], ["S", 0.7027, 0.4949, 0.1137], ["Mo", 0.0364, 0.329, 0.0567], ["S", 0.7048, 0.996, 0.9991], ["S", 0.7027, 0.9951, 0.114], ["O", 0.1669, 0.5421, 0.5674], ["O", 0.8037, 0.9792, 0.3117], ["O", 0.9712, 0.7156, 0.6347], ["O", 0.7415, 0.7034, 0.5976], ["O", 0.3273, 0.2956, 0.4104], ["Si", 0.9747, 0.0717, 0.3122], ["Ta", 0.4489, 0.4741, 0.3807], ["Si", 0.3726, 0.7949, 0.2678], ["O", 0.0574, 0.7327, 0.289], ["O", 0.7551, 0.6531, 0.8091], ["O", 0.5191, 0.879, 0.3001], ["Si", 0.7001, 0.5763, 0.7568], ["O", 0.0815, 0.1168, 0.454], ["O", 0.2968, 0.7727, 0.4096], ["O", 0.8039, 0.1086, 0.8178], ["Si", 0.7891, 0.006, 0.7737], ["O", 0.6472, 0.3167, 0.6502], ["O", 0.1725, 0.7049, 0.7844], ["Si", 0.8717, 0.8106, 0.8257], ["O", 0.6426, 0.0513, 0.3842], ["O", 0.4414, 0.3111, 0.8428], ["O", 0.7281, 0.5548, 0.5131], ["O", 0.6074, 0.4591, 0.3638], ["Si", 0.6889, 0.8877, 0.4594], ["O", 0.5625, 0.5794, 0.7387], ["O", 0.8714, 0.0929, 0.7231], ["O", 0.5992, 0.1588, 0.7834], ["O", 0.8303, 0.8322, 0.8806], ["O", 0.686, 0.0156, 0.4852], ["O", 0.5864, 0.6936, 0.3489], ["O", 0.8268, 0.5004, 0.3092], ["O", 0.0514, 0.2077, 0.2744], ["O", 0.6629, 0.4168, 0.765], ["O", 0.9603, 0.2477, 0.9063], ["Ta", 0.9623, 0.2937, 0.8401], ["Si", 0.69, 0.6259, 0.4677], ["O", 0.2494, 0.3618, 0.4924], ["O", 0.3366, 0.4133, 0.6853], ["O", 0.8374, 0.3648, 0.8212], ["Ta", 0.7069, 0.1663, 0.4374], ["Ta", 0.2485, 0.2964, 0.2636], ["Si", 0.2474, 0.2334, 0.4622], ["O", 0.8535, 0.4669, 0.5941], ["Ta", 0.1923, 0.8979, 0.7824], ["O", 0.4775, 0.057, 0.6271], ["O", 0.5153, 0.6791, 0.6605], ["O", 0.5622, 0.1736, 0.4741], ["O", 0.8606, 0.9125, 0.7852], ["O", 0.7979, 0.6473, 0.424], ["Ta", 0.2593, 0.2591, 0.8175], ["O", 0.3688, 0.2234, 0.6398], ["O", 0.0223, 0.7008, 0.5475], ["O", 0.3374, 0.5609, 0.3964], ["O", 0.3366, 0.6242, 0.7303], ["O", 0.1879, 0.2085, 0.8847], ["O", 0.7694, 0.3518, 0.4098], ["O", 0.8145, 0.9518, 0.4166], ["O", 0.0932, 0.8439, 0.7191], ["O", 0.0727, 0.8874, 0.2087], ["Si", 0.504, 0.2153, 0.6212], ["Si", 0.4459, 0.1436, 0.5162], ["O", 0.9033, 0.2152, 0.4391], ["O", 0.2308, 0.0976, 0.7809], ["O", 0.0026, 0.6327, 0.383], ["O", 0.7134, 0.777, 0.49], ["Ta", 0.0959, 0.6395, 0.6042], ["Ta", 0.6063, 0.7668, 0.6042], ["O", 0.4943, 0.6181, 0.5571], ["O", 0.2837, 0.3786, 0.5905], ["O", 0.3476, 0.3955, 0.3176], ["Si", 0.4094, 0.9274, 0.5892], ["O", 0.0389, 0.974, 0.3022], ["O", 0.8429, 0.6357, 0.2259], ["Ta", 0.6371, 0.8781, 0.3482], ["Ta", 0.1794, 0.7532, 0.3541], ["O", 0.8181, 0.3277, 0.7264], ["Ta", 0.3063, 0.5073, 0.5388], ["Si", 0.2756, 0.3, 0.6415], ["O", 0.0173, 0.1501, 0.365], ["O", 0.5331, 0.5388, 0.4471], ["O", 0.3931, 0.7061, 0.2236], ["O", 0.3244, 0.901, 0.2477], ["Ta", 0.9143, 0.067, 0.6603], ["Ta", 0.8417, 0.3603, 0.6592], ["O", 0.9221, 0.9038, 0.6743], ["O", 0.0292, 0.8355, 0.8224], ["O", 0.503, 0.855, 0.581], ["O", 0.3682, 0.9329, 0.7378], ["Ta", 0.4857, 0.9595, 0.7876], ["O", 0.2987, 0.4268, 0.2139], ["Ta", 0.2719, 0.6103, 0.7978], ["O", 0.3386, 0.6481, 0.4879], ["O", 0.3185, 0.4463, 0.7978], ["Si", 0.9269, 0.5914, 0.2634], ["O", 0.2386, 0.9335, 0.3415], ["Ta", 0.8008, 0.514, 0.3776], ["O", 0.3808, 0.9845, 0.5377], ["Ta", 0.8379, 0.6179, 0.5707], ["O", 0.5466, 0.8062, 0.4244], ["O", 0.9852, 0.5002, 0.2354], ["O", 0.1099, 0.1845, 0.6493], ["O", 0.4236, 0.7675, 0.8231], ["O", 0.8194, 0.6471, 0.714], ["O", 0.5207, 0.2509, 0.5621], ["O", 0.069, 0.2316, 0.8062], ["O", 0.8706, 0.2213, 0.6379], ["Si", 0.9593, 0.1126, 0.42], ["Ta", 0.1702, 0.9398, 0.2629], ["Si", 0.9537, 0.7783, 0.6876], ["O", 0.7612, 0.9515, 0.6173], ["O", 0.2629, 0.8049, 0.6137], ["O", 0.1205, 0.4796, 0.8399], ["Si", 0.3716, 0.6912, 0.4317], ["O", 0.2653, 0.6851, 0.3087], ["Si", 0.7267, 0.3161, 0.7766], ["O", 0.343, 0.9562, 0.8296], ["O", 0.6261, 0.9186, 0.7585], ["O", 0.0336, 0.5189, 0.66], ["O", 0.321, 0.163, 0.4933], ["Si", 0.4341, 0.5694, 0.7075], ["O", 0.282, 0.1518, 0.2511], ["H", 0.9028, 0.7273, 0.2107], ["H", 0.9906, 0.4273, 0.2528], ["H", 0.3973, 0.7435, 0.1909], ["H", 0.3358, 0.5294, 0.2158], ["H", 0.2582, 0.2147, 0.9074], ["H", 0.0378, 0.2303, 0.9132], ["H", 0.5172, 0.3998, 0.8536], ["H", 0.8959, 0.9136, 0.8988]]}, "definitions": "The barrier for holes is the channel's valence edge less the insulator's, and that for electrons is the insulator's conduction edge less the channel's. By our own rule, the glass's valence edge passes over one filled level for every 20 anions, which in oxides usually puts it 0.2 to 0.7 eV under the highest, and with nitrogen can put it further. Its conduction edge passes over up to as many empty levels that are spread over fewer than ten atoms.", "run_times": ["r²SCAN and HSE06 on the channel in our DFT code, 2 runs (3 to 12 atoms): 8 to 30 s each on 16 vCPUs (AMD EPYC, Intel Xeon).", "melt, quench and vibrations of the glass with PET-MAD, 6 runs (104 atoms): 1,718 to 2,191 s each on 4 vCPUs (AMD EPYC).", "r²SCAN relaxation of the glass in our DFT code, 6 runs (104 atoms): 182 to 539 s each on 16 vCPUs (AMD EPYC, Intel Xeon).", "levels of the glass in our DFT code, once with HSE06 and twice with dielectric-dependent PBE0, 6 runs (104 atoms): 229 to 577 s each on 16 vCPUs (AMD EPYC, Intel Xeon).", "melt and quench of the film with PET-MAD, 16 runs (129 atoms): 818 to 2,150 s each on 4 vCPUs (AMD EPYC, Intel Xeon).", "relaxation of the sheet on the film with PET-MAD and D3, 16 runs (165 atoms): 249 to 779 s each on 4 vCPUs (AMD EPYC, Intel Xeon).", "r²SCAN+rVV10 relaxation of the stack in our DFT code, 16 runs (165 atoms): 58 to 163 s each on 16 vCPUs (AMD EPYC, Intel Xeon)."]}